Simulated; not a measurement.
{"formula": "YZrCu2Ga2", "space_group": "P-6m2", "property": "electric field gradients and quadrupole couplings", "method": {"name": "r²SCAN", "program": "dft", "known_error": "In our tests on 74 crystals, none a known magnet or with a U, 83 quadrupole couplings lay typically 10% from the measured ones, but small ones can be far off, and in four salts with nearly degenerate d orbitals Fe's Mössbauer splittings were mostly 1.6 to 3 times too large."}, "notes": ["The gradients are for atoms at rest. Vzz is the tensor's principal value of largest size. A coupling is the size of eQVzz/h, for the isotope's tabulated quadrupole moment Q (Stone, IAEA, INDC(NDS)-0833, 2021).", "The gradients are those of the magnetic state, whose order, uneven filling of the orbitals or slight distortion can give a site a gradient or an asymmetry that the structure's symmetry forbids. Where it makes a site's atoms differ, the largest is given. An NQR line leaves out the hyperfine field of that order, which would split it."], "caution": "Some of these results are doubtful; see the notes after them.", "values": {"sites": {"Y": {"Vzz_1e21_V_per_m2": -6.76, "asymmetry": 0.0}, "Zr": {"Vzz_1e21_V_per_m2": -1.86, "asymmetry": 0.0, "isotope": "91Zr", "quadrupole_coupling_size_MHz": 7.9, "highest_NQR_line_MHz": 2.37}, "Cu": {"Vzz_1e21_V_per_m2": 3.76, "asymmetry": 0.0, "Vzz_axis": "along c", "isotope": "63Cu", "quadrupole_coupling_size_MHz": 20.0, "highest_NQR_line_MHz": 10.0}, "Ga": {"Vzz_1e21_V_per_m2": 9.81, "asymmetry": 0.0, "isotope": "69Ga", "quadrupole_coupling_size_MHz": 40.6, "highest_NQR_line_MHz": 20.3}}}, "structure": {"cell": {"a": 4.246, "c": 6.876}, "sites": [["Y", "1a", 0, 0, 0], ["Zr", "1b", 0, 0, 0.5], ["Cu", "2h", "1/3", "2/3", 0.2972], ["Ga", "2i", "2/3", "1/3", 0.2746]], "relaxed_in": "r²SCAN", "starting_structure": "a calculated one from the Open Quantum Materials Database"}, "ground_state": {"method": "r²SCAN", "program": "dft", "energy_above_hull_meV_per_atom": 0, "magnetic_order": "ferromagnetic"}, "notes_on_the_results": {"notes": ["By Löwdin's projections, Cu's d orbitals hold 9.66 electrons, and dxy + dx²−y² − (dxz + dyz)/2 − dz² is −0.04, with z along the axis of Vzz. These counts move charge from anions to cations, so they compare only between sites with like neighbours, and to about 0.03 electron. A positive imbalance makes Vzz more positive, but uneven p orbitals, which aren't counted, often outweigh it.", "At Y, Zr and Ga, a coarser mesh of k-points may change the gradient by up to a quarter, or by 0.04 × 10²¹ V/m² where it is small.", "The remaining notes are on the crystal's structure and ground state.", "DFT often gives a metal weak moments that the real one lacks, so this one's may not be real."]}, "run_times": {"this_property": ["r²SCAN single point with electric field gradients, 2 runs (6 atoms, spin-polarised): 49 s (2,250 k-points) and 69 s (4,332 k-points) on 16 vCPUs (AMD EPYC).", "r²SCAN single point (6 atoms, 1,008 k-points, spin-polarised): 82 s on 4 vCPUs (AMD EPYC).", "Together these used 37 vCPU-minutes."]}}